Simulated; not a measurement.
{"formula": "KFeCl4", "space_group": "Pnna", "property": "infrared spectrum", "method": {"name": "r²SCAN+U+rVV10 (U = 2.5 eV on Fe), from the harmonic vibrations at Γ and the Born charges, with those charges from Berry phases, and with the electronic permittivity in HSE06", "program": "dft", "known_error": "In our tests of r²SCAN on 200 measured infrared and Raman lines of 41 crystals, half of the frequencies were within 1.6% and nine in ten within 7%, soft ones worst, but no intensity was compared with a measurement; none of those tests was on a magnet."}, "notes": ["In our tests HSE06's electronic permittivity was 5% below the measured one in MnO, and 7 to 25% below PBEsol+U's in four oxides.", "By symmetry, the optical modes are 8Ag + 9B1g + 10B2g + 9B3g, seen in Raman spectra alone; 8B1u + 9B2u + 8B3u, seen in infrared spectra alone; and 8Au, seen in neither.", "Only a few kinds of bond are examined in naming a mode's motion, so it may also stretch others.", "The magnetic order has less symmetry than the atoms, and the modes are averaged over its domains, so any splitting that it causes is left out.", "The lines are at their harmonic, transverse frequencies. Stability away from Γ wasn't calculated. Intensities are areas, averaged over directions and for a mole of the formula as it's written. A relative one has the largest as 100, and is null where symmetry forbids the line. Brackets give the direction of the field that is absorbed. Only the main shares of the kinetic energy are given.", "The remaining notes are on the crystal's structure and ground state.", "In our tests on five chlorides and bromides, the gap in r²SCAN with a U was up to 1.5 eV too narrow.", "r²SCAN+U+rVV10 can choose the wrong magnetic order, or give one to a crystal that really has none."], "caution": "Some of these results are doubtful; see the notes after them.", "values": {"infrared_active_lines": 25, "strongest_line_cm-1": 371, "its_intensity_km_per_mol": 201, "total_intensity_km_per_mol": 748, "highest_polar_longitudinal_frequency_cm-1": 408, "lines": [{"frequency_cm-1": 19, "symmetry": "B2g", "relative_intensity": null, "raman_active": true, "kinetic_energy": "Cl 59%, Fe 21%, K 20%", "motion": "shifts FeCl₄ groups"}, {"frequency_cm-1": 35, "symmetry": "B2g", "relative_intensity": null, "raman_active": true, "kinetic_energy": "Cl 66%, K 33%", "motion": "turns FeCl₄ groups"}, {"frequency_cm-1": 37, "symmetry": "B3g", "relative_intensity": null, "raman_active": true, "kinetic_energy": "Cl 61%, Fe 26%", "motion": "shifts FeCl₄ groups"}, {"frequency_cm-1": 46, "symmetry": "B2u (∥ b)", "relative_intensity": 1, "raman_active": false, "kinetic_energy": "Cl 86%", "motion": "turns FeCl₄ groups"}, {"frequency_cm-1": 46, "symmetry": "B3g", "relative_intensity": null, "raman_active": true, "kinetic_energy": "Cl 73%, Fe 23%"}, {"frequency_cm-1": 50, "symmetry": "Au", "relative_intensity": null, "raman_active": false, "kinetic_energy": "Cl 67%, Fe 33%", "motion": "shifts FeCl₄ groups"}, {"frequency_cm-1": 52, "symmetry": "B3u (∥ a)", "relative_intensity": 2, "raman_active": false, "kinetic_energy": "Cl 81%", "motion": "turns FeCl₄ groups"}, {"frequency_cm-1": 57, "symmetry": "Ag", "relative_intensity": null, "raman_active": true, "kinetic_energy": "Cl 90%", "motion": "turns FeCl₄ groups"}, {"frequency_cm-1": 58, "symmetry": "B1g", "relative_intensity": null, "raman_active": true, "kinetic_energy": "Cl 64%, Fe 28%", "motion": "shifts FeCl₄ groups"}, {"frequency_cm-1": 65, "symmetry": "B2g", "relative_intensity": null, "raman_active": true, "kinetic_energy": "Cl 62%, Fe 24%", "motion": "shifts FeCl₄ groups"}, {"frequency_cm-1": 65, "symmetry": "Ag", "relative_intensity": null, "raman_active": true, "kinetic_energy": "Cl 66%, Fe 26%", "motion": "shifts FeCl₄ groups"}, {"frequency_cm-1": 67, "symmetry": "B2u (∥ b)", "relative_intensity": 0, "raman_active": false, "kinetic_energy": "Cl 80%, Fe 16%", "motion": "shifts FeCl₄ groups"}, {"frequency_cm-1": 68, "symmetry": "B3u (∥ a)", "relative_intensity": 0, "raman_active": false, "kinetic_energy": "Cl 90%", "motion": "turns FeCl₄ groups"}, {"frequency_cm-1": 71, "symmetry": "B2g", "relative_intensity": null, "raman_active": true, "kinetic_energy": "Cl 82%", "motion": "turns FeCl₄ groups"}, {"frequency_cm-1": 75, "symmetry": "B2u (∥ b)", "relative_intensity": 3, "raman_active": false, "kinetic_energy": "Cl 81%", "motion": "turns FeCl₄ groups"}, {"frequency_cm-1": 76, "symmetry": "B1g", "relative_intensity": null, "raman_active": true, "kinetic_energy": "Cl 81%"}, {"frequency_cm-1": 77, "symmetry": "B3g", "relative_intensity": null, "raman_active": true, "kinetic_energy": "Cl 82%, Fe 17%"}, {"frequency_cm-1": 78, "symmetry": "B1u (∥ c)", "relative_intensity": 4, "raman_active": false, "kinetic_energy": "Cl 63%, K 33%", "motion": "turns FeCl₄ groups"}, {"frequency_cm-1": 79, "symmetry": "Au", "relative_intensity": null, "raman_active": false, "kinetic_energy": "Cl 95%", "motion": "turns FeCl₄ groups"}, {"frequency_cm-1": 82, "symmetry": "B3u (∥ a)", "relative_intensity": 3, "raman_active": false, "kinetic_energy": "Cl 78%, Fe 18%"}, {"frequency_cm-1": 89, "symmetry": "B2u (∥ b)", "relative_intensity": 0, "raman_active": false, "kinetic_energy": "K 55%, Cl 27%, Fe 18%"}, {"frequency_cm-1": 92, "symmetry": "B1g", "relative_intensity": null, "raman_active": true, "kinetic_energy": "K 58%, Cl 41%"}, {"frequency_cm-1": 94, "symmetry": "Ag", "relative_intensity": null, "raman_active": true, "kinetic_energy": "K 57%, Cl 35%"}, {"frequency_cm-1": 94, "symmetry": "B1u (∥ c)", "relative_intensity": 6, "raman_active": false, "kinetic_energy": "K 60%, Cl 40%"}, {"frequency_cm-1": 95, "symmetry": "B1u (∥ c)", "relative_intensity": 0, "raman_active": false, "kinetic_energy": "Cl 72%, Fe 15%", "motion": "bends FeCl₄ groups"}, {"frequency_cm-1": 96, "symmetry": "B3g", "relative_intensity": null, "raman_active": true, "kinetic_energy": "Cl 91%", "motion": "turns FeCl₄ groups"}, {"frequency_cm-1": 99, "symmetry": "Au", "relative_intensity": null, "raman_active": false, "kinetic_energy": "K 49%, Cl 47%"}, {"frequency_cm-1": 102, "symmetry": "B2g", "relative_intensity": null, "raman_active": true, "kinetic_energy": "K 45%, Cl 30%, Fe 24%"}, {"frequency_cm-1": 108, "symmetry": "B1g", "relative_intensity": null, "raman_active": true, "kinetic_energy": "Cl 97%", "motion": "bends FeCl₄ groups"}, {"frequency_cm-1": 113, "symmetry": "B2u (∥ b)", "relative_intensity": 2, "raman_active": false, "kinetic_energy": "K 50%, Cl 38%"}, {"frequency_cm-1": 114, "symmetry": "B1u (∥ c)", "relative_intensity": 1, "raman_active": false, "kinetic_energy": "Cl 81%, K 15%", "motion": "bends FeCl₄ groups"}, {"frequency_cm-1": 117, "symmetry": "Ag", "relative_intensity": null, "raman_active": true, "kinetic_energy": "Cl 95%", "motion": "bends FeCl₄ groups"}, {"frequency_cm-1": 118, "symmetry": "B3u (∥ a)", "relative_intensity": 0, "raman_active": false, "kinetic_energy": "Cl 75%, Fe 22%", "motion": "bends FeCl₄ groups"}, {"frequency_cm-1": 121, "symmetry": "B2g", "relative_intensity": null, "raman_active": true, "kinetic_energy": "Cl 52%, K 33%, Fe 15%"}, {"frequency_cm-1": 125, "symmetry": "B1g", "relative_intensity": null, "raman_active": true, "kinetic_energy": "K 74%, Cl 25%"}, {"frequency_cm-1": 125, "symmetry": "B2u (∥ b)", "relative_intensity": 17, "raman_active": false, "kinetic_energy": "Cl 51%, K 48%"}, {"frequency_cm-1": 126, "symmetry": "Au", "relative_intensity": null, "raman_active": false, "kinetic_energy": "Cl 77%, K 19%", "motion": "bends FeCl₄ groups"}, {"frequency_cm-1": 126, "symmetry": "B3g", "relative_intensity": null, "raman_active": true, "kinetic_energy": "K 54%, Cl 37%"}, {"frequency_cm-1": 134, "symmetry": "Au", "relative_intensity": null, "raman_active": false, "kinetic_energy": "Cl 74%, K 15%", "motion": "bends FeCl₄ groups"}, {"frequency_cm-1": 134, "symmetry": "B3u (∥ a)", "relative_intensity": 24, "raman_active": false, "kinetic_energy": "K 65%, Cl 30%"}, {"frequency_cm-1": 134, "symmetry": "Ag", "relative_intensity": null, "raman_active": true, "kinetic_energy": "Cl 91%", "motion": "bends FeCl₄ groups"}, {"frequency_cm-1": 136, "symmetry": "B1g", "relative_intensity": null, "raman_active": true, "kinetic_energy": "Cl 79%", "motion": "bends FeCl₄ groups"}, {"frequency_cm-1": 136, "symmetry": "B2g", "relative_intensity": null, "raman_active": true, "kinetic_energy": "Cl 65%, K 30%"}, {"frequency_cm-1": 140, "symmetry": "B1u (∥ c)", "relative_intensity": 2, "raman_active": false, "kinetic_energy": "Cl 55%, K 37%", "motion": "bends FeCl₄ groups"}, {"frequency_cm-1": 140, "symmetry": "B3g", "relative_intensity": null, "raman_active": true, "kinetic_energy": "Cl 71%, K 23%", "motion": "bends FeCl₄ groups"}, {"frequency_cm-1": 144, "symmetry": "B1g", "relative_intensity": null, "raman_active": true, "kinetic_energy": "Cl 60%, K 35%", "motion": "bends FeCl₄ groups"}, {"frequency_cm-1": 156, "symmetry": "B1u (∥ c)", "relative_intensity": 12, "raman_active": false, "kinetic_energy": "Cl 75%, K 25%", "motion": "bends FeCl₄ groups"}, {"frequency_cm-1": 156, "symmetry": "Au", "relative_intensity": null, "raman_active": false, "kinetic_energy": "Cl 83%", "motion": "bends FeCl₄ groups"}, {"frequency_cm-1": 156, "symmetry": "B2u (∥ b)", "relative_intensity": 7, "raman_active": false, "kinetic_energy": "Cl 69%, Fe 20%", "motion": "bends FeCl₄ groups"}, {"frequency_cm-1": 156, "symmetry": "Ag", "relative_intensity": null, "raman_active": true, "kinetic_energy": "Cl 68%, K 30%", "motion": "bends FeCl₄ groups"}, {"frequency_cm-1": 157, "symmetry": "B3u (∥ a)", "relative_intensity": 10, "raman_active": false, "kinetic_energy": "Cl 81%", "motion": "bends FeCl₄ groups"}, {"frequency_cm-1": 163, "symmetry": "B3g", "relative_intensity": null, "raman_active": true, "kinetic_energy": "Cl 79%, Fe 17%", "motion": "bends FeCl₄ groups"}, {"frequency_cm-1": 163, "symmetry": "B2g", "relative_intensity": null, "raman_active": true, "kinetic_energy": "Cl 74%", "motion": "bends FeCl₄ groups"}, {"frequency_cm-1": 327, "symmetry": "Au", "relative_intensity": null, "raman_active": false, "kinetic_energy": "Cl 100%", "motion": "stretches Fe–Cl symmetrically"}, {"frequency_cm-1": 329, "symmetry": "B1g", "relative_intensity": null, "raman_active": true, "kinetic_energy": "Cl 100%", "motion": "stretches Fe–Cl symmetrically"}, {"frequency_cm-1": 331, "symmetry": "B1u (∥ c)", "relative_intensity": 0, "raman_active": false, "kinetic_energy": "Cl 100%", "motion": "stretches Fe–Cl symmetrically"}, {"frequency_cm-1": 331, "symmetry": "Ag", "relative_intensity": null, "raman_active": true, "kinetic_energy": "Cl 100%", "motion": "stretches Fe–Cl symmetrically"}, {"frequency_cm-1": 363, "symmetry": "B2u (∥ b)", "relative_intensity": 41, "raman_active": false, "kinetic_energy": "Cl 55%, Fe 45%", "motion": "stretches Fe–Cl antisymmetrically"}, {"frequency_cm-1": 366, "symmetry": "B2g", "relative_intensity": null, "raman_active": true, "kinetic_energy": "Cl 58%, Fe 42%", "motion": "stretches Fe–Cl antisymmetrically"}, {"frequency_cm-1": 366, "symmetry": "B3g", "relative_intensity": null, "raman_active": true, "kinetic_energy": "Cl 55%, Fe 45%", "motion": "stretches Fe–Cl antisymmetrically"}, {"frequency_cm-1": 371, "symmetry": "B3u (∥ a)", "relative_intensity": 100, "raman_active": false, "kinetic_energy": "Cl 53%, Fe 47%", "motion": "stretches Fe–Cl antisymmetrically"}, {"frequency_cm-1": 372, "symmetry": "Ag", "relative_intensity": null, "raman_active": true, "kinetic_energy": "Cl 55%, Fe 45%", "motion": "stretches Fe–Cl antisymmetrically"}, {"frequency_cm-1": 373, "symmetry": "B1u (∥ c)", "relative_intensity": 83, "raman_active": false, "kinetic_energy": "Cl 54%, Fe 46%", "motion": "stretches Fe–Cl antisymmetrically"}, {"frequency_cm-1": 375, "symmetry": "Au", "relative_intensity": null, "raman_active": false, "kinetic_energy": "Cl 57%, Fe 43%", "motion": "stretches Fe–Cl antisymmetrically"}, {"frequency_cm-1": 383, "symmetry": "B2g", "relative_intensity": null, "raman_active": true, "kinetic_energy": "Cl 52%, Fe 48%", "motion": "stretches Fe–Cl antisymmetrically"}, {"frequency_cm-1": 387, "symmetry": "B2u (∥ b)", "relative_intensity": 42, "raman_active": false, "kinetic_energy": "Cl 54%, Fe 46%", "motion": "stretches Fe–Cl antisymmetrically"}, {"frequency_cm-1": 392, "symmetry": "B1g", "relative_intensity": null, "raman_active": true, "kinetic_energy": "Cl 54%, Fe 45%", "motion": "stretches Fe–Cl antisymmetrically"}, {"frequency_cm-1": 394, "symmetry": "B3g", "relative_intensity": null, "raman_active": true, "kinetic_energy": "Cl 51%, Fe 49%", "motion": "stretches Fe–Cl antisymmetrically"}, {"frequency_cm-1": 394, "symmetry": "B3u (∥ a)", "relative_intensity": 10, "raman_active": false, "kinetic_energy": "Cl 52%, Fe 48%", "motion": "stretches Fe–Cl antisymmetrically"}]}, "structure": {"cell": {"a": 7.296, "b": 9.642, "c": 9.531}, "sites": [["K", "4d", 0.1787, 0.25, 0.25], ["Fe", "4c", 0.25, 0, 0.6838], ["Cl", "8e", 0.0086, 0.0455, 0.8165], ["Cl", "8e", 0.1674, 0.679, 0.9468]], "relaxed_in": "r²SCAN+U+rVV10 (U = 2.5 eV on Fe)", "starting_structure": "a calculated one from the Materials Cloud three-dimensional crystals database, as copied in the data set Massive Atomic Diversity"}, "ground_state": {"method": "r²SCAN+U+rVV10", "program": "dft", "energy_above_hull_meV_per_atom": 0, "magnetic_order": "antiferromagnetic"}, "notes_on_the_results": {"notes": ["The second strongest line, at 373 cm⁻¹, is 83% as strong as the strongest, so a small error could make them change places.", "The Born charges, as means over directions and each element's atoms, are 1.24 for K, 2.29 for Fe and −0.88 for Cl. A line's dipole needn't follow from the mean Born charges, since their principal values run from −1.72 to −0.44 for Cl.", "The lowest vibration at Γ, at 19 cm⁻¹, is too near zero to tell whether the crystal would distort.", "The remaining notes are on the crystal's structure and ground state.", "The crystal's relaxation began in space group P2_1/c with 24 atoms in the primitive cell, and ended within 0.03 Å of the higher symmetry of space group Pnna."]}, "run_times": {"this_property": ["r²SCAN+U+rVV10 finite-difference Γ-point phonons with their ground state (24 atoms, 24 k-points, spin-polarised): 17 min on 16 vCPUs (AMD EPYC).", "r²SCAN+U+rVV10 single point with Berry-phase polarisation, 37 runs (24 atoms, 36 k-points, spin-polarised): 18 to 42 s each on 16 vCPUs, summing to 18 min.", "HSE06 single point (24 atoms, 8 k-points, spin-polarised): 95 s on 16 vCPUs (AMD EPYC).", "HSE06 DFPT permittivity and Born charges with their ground state (24 atoms, 8 k-points, further k-points of its own for the field's response, spin-polarised): 8.6 min on 32 vCPUs (AMD EPYC).", "Together these used 14 vCPU-hours."]}}